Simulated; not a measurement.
{"material": "amorphous Zn₇₃Sn₂₇ oxide", "family": "amorphous oxide semiconductors", "design": {"base": "Zn", "second": "Sn", "second_percent": 27, "third": null, "third_percent": 0, "fourth": null, "fourth_percent": 0}, "nominal_atomic_percent": {"O": 55.95, "Sn": 11.89, "Zn": 32.16}, "method": "One cell of this glass, which learned potentials quenched from the melt and DFT then relaxed. One cell's values scatter about the glass's. Springs kept the hot anions from pairing. So fast a quench leaves more disorder than a real glass has, and the composition may really crystallise or unmix. VASP then calculated the cells in r²SCAN+rVV10 at one k-point, without spin. A cell counts as relaxed if no force is over 0.15 eV/Å. A learned potential proposes how the ions follow a strain or a field, and directions in which it slides are pinned. That can leave one cell's modulus a fifth too high. The moduli are Voigt's averages, an upper bound. Neighbours are counted within 1.32 times the cation's usual distance to its three nearest anions, and their means are over the cations. The mean bond length averages each kind of bond's median. The formation energy is from the elements' crystals and molecules, whose runs had their own cutoff and k-meshes, with no correction. The electrons' responses are plain r²SCAN's. ε∞ is from our DFT code, by perturbation theory on a 3×3×3 mesh, with the cells as VASP had relaxed them. The ions' part of κ is VASP's, with Born charges from a finite field at one k-point. The spectrum is VASP's, of independent electrons on a 3×3×3 mesh, with the empty bands raised by HSE06's shift. Tauc's line is fitted where α is 30,000 to 200,000 per cm, and no gap is given where it ends well below the cells' lowest transitions. The index is at 633 nm, from our DFT code's ε∞, with that spectrum's dispersion.", "check_against_measurements": {"summary": "Against measurements on dense films and bulk glasses of oxides and oxynitrides, this method's mean error, and its root-mean-square error in a change, were: density 1% low and 5% (45 cases); Young's modulus 18% low and 21% (29 cases); index 1% high and 3% (34 cases); dielectric constant κ 3% low and 37% (76 cases); Tauc gap 13% low and 23% (31 cases, and 1 with no value). Over amorphous materials of all sorts, they were 1% high and 2% for 50 bond lengths, and 1% high and 13% for 53 coordination numbers. No formation energy or thermal conductivity was compared. Those cases had ε∞ from VASP's finite field at one k-point, so the index and κ with our DFT code's ε∞ haven't been compared with measurements.", "properties": {"density": {"bar": "met", "least_change_taken_as_resolved": "12%"}, "Young's modulus": {"bar": "missed, with an error in a change of 21% (23% among films), against a bar of 11% and 64% for predicting no change", "least_change_taken_as_resolved": "26%"}, "refractive index": {"bar": "missed, with an error in a change of 4.1% among films, against a bar of 3.5% and 19% for predicting no change", "least_change_taken_as_resolved": "7%"}, "dielectric constant κ": {"bar": "missed, with an error in a change of 37% (45% among films), against a bar of 15% and 90% for predicting no change", "least_change_taken_as_resolved": "57%"}, "mean bond length": {"bar": "missed, with an error in a change of 2.7% among films, against a bar of 2% and 22% for predicting no change", "least_change_taken_as_resolved": "4%"}, "mean coordination number": {"bar": "missed, with an error in a change of 13% (15% among films), against a bar of 10% and 69% for predicting no change", "least_change_taken_as_resolved": "17%"}}}, "atoms_in_the_cell": {"O": 56, "Sn": 12, "Zn": 32}, "density_g_per_cm3": 6.152, "youngs_modulus_gpa": 105.314, "mean_coordination": 4.818, "mean_bond_length_angstrom": 2.022, "formation_energy_ev_per_atom": -1.628, "static_dielectric_constant": 15.547, "refractive_index": 2.171, "bulk_modulus_gpa": 105.103, "shear_modulus_gpa": 39.503, "electronic_dielectric_constant": 4.409, "hse06_gap_between_levels_at_gamma_ev": 2.06, "failures": [], "structure_from_the_learned_potential": {"cubic_cell_side_angstrom": 10.624, "positions_angstrom": {"O": [[5.712, 8.725, 5.243], [4.347, 7.084, 10.222], [2.377, 7.193, 8.068], [7.606, 5.031, 7.16], [9.312, 0.961, 2.398], [6.378, 7.969, 1.947], [1.446, 4.527, 6.299], [2.759, 4.581, 8.618], [9.617, 6.886, 5.766], [1.974, 2.575, 3.128], [4.942, 5.324, 1.541], [6.862, 10.283, 10.403], [2.841, 3.638, 0.68], [5.193, 1.891, 0.538], [4.974, 6.508, 7.233], [8.366, 2.912, 9.952], [4.383, 4.08, 6.333], [9.901, 0.4, 10.22], [3.64, 1.473, 8.514], [1.79, 5.98, 0.388], [3.119, 1.703, 5.592], [8.787, 2.039, 6.896], [1.47, 8.728, 0.106], [7.614, 5.684, 10.422], [8.908, 8.645, 0.407], [7.954, 6.212, 3.108], [2.049, 1.038, 0.577], [4.147, 9.84, 0.181], [6.18, 1.896, 8.527], [6.704, 3.674, 4.774], [0.074, 7.694, 3.146], [4.847, 2.923, 3.077], [3.624, 0.384, 2.801], [8.254, 9.184, 4.377], [2.456, 7.112, 5.506], [9.62, 4.016, 4.373], [10.495, 7.964, 8.244], [0.589, 1.906, 8.173], [1.003, 10.229, 2.883], [8.332, 10.075, 7.539], [2.861, 9.687, 5.447], [5.48, 6.164, 4.263], [10.292, 5.077, 8.885], [3.291, 8.064, 2.735], [7.396, 3.554, 1.952], [10.386, 3.351, 1.246], [0.46, 1.641, 4.973], [5.671, 0.883, 5.826], [1.11, 5.234, 3.457], [7.411, 7.532, 8.194], [5.035, 9.747, 8.033], [0.114, 9.7, 5.862], [5.306, 4.416, 9.407], [2.263, 9.918, 8.079], [6.656, 0.132, 2.632], [9.806, 6.046, 1.207]], "Sn": [[5.192, 0.499, 9.605], [3.162, 5.664, 6.882], [2.105, 0.624, 4.182], [1.41, 8.524, 6.828], [8.004, 7.06, 1.175], [6.059, 4.65, 3.065], [9.302, 4.501, 10.574], [9.789, 6.074, 3.962], [3.834, 0.244, 6.828], [3.477, 2.096, 1.717], [1.043, 3.52, 4.655], [3.703, 5.197, 10.409]], "Zn": [[9.066, 2.856, 2.756], [5.633, 9.719, 1.432], [5.905, 8.227, 7.126], [7.818, 9.131, 9.159], [0.972, 6.535, 9.281], [2.492, 9.77, 1.516], [9.028, 6.328, 7.591], [1.917, 7.044, 3.601], [9.904, 9.783, 3.583], [6.517, 3.146, 10.172], [4.566, 7.219, 1.571], [4.013, 8.22, 4.571], [3.199, 8.513, 9.53], [8.95, 8.807, 6.192], [10.352, 0.895, 6.588], [7.172, 0.964, 7.12], [0.631, 7.437, 1.243], [9.321, 1.679, 8.856], [10.494, 9.278, 9.721], [8.394, 10.599, 1.001], [6.593, 10.357, 4.502], [4.548, 3.178, 8.056], [1.319, 4.454, 1.589], [6.03, 5.293, 5.987], [0.243, 1.263, 1.226], [1.02, 3.749, 8.093], [6.407, 1.906, 2.219], [6.833, 7.686, 3.981], [1.845, 0.952, 9.277], [8.255, 3.614, 5.996], [6.427, 5.888, 8.721], [4.911, 2.593, 5.055]]}}, "structure_relaxed_by_dft": {"cubic_cell_side_angstrom": 10.6, "positions_angstrom": {"O": [[5.7, 8.712, 5.237], [4.363, 7.066, 10.171], [2.365, 7.179, 8.044], [7.599, 5.021, 7.149], [9.293, 0.95, 2.427], [6.358, 7.952, 1.95], [1.432, 4.52, 6.289], [2.753, 4.573, 8.594], [9.632, 6.868, 5.773], [1.975, 2.568, 3.109], [4.909, 5.313, 1.539], [6.841, 10.25, 10.386], [2.829, 3.62, 0.653], [5.185, 1.883, 0.536], [4.964, 6.495, 7.215], [8.349, 2.904, 9.927], [4.37, 4.074, 6.303], [9.864, 0.405, 10.208], [3.632, 1.469, 8.493], [1.804, 5.981, 0.408], [3.096, 1.71, 5.577], [8.769, 2.027, 6.862], [1.474, 8.695, 0.08], [7.594, 5.676, 10.399], [8.895, 8.636, 0.421], [7.93, 6.19, 3.114], [2.043, 1.03, 0.576], [4.131, 9.815, 0.173], [6.175, 1.889, 8.501], [6.696, 3.668, 4.753], [0.062, 7.683, 3.144], [4.833, 2.921, 3.063], [3.634, 0.381, 2.793], [8.23, 9.152, 4.373], [2.451, 7.088, 5.481], [9.605, 4.006, 4.376], [10.458, 7.952, 8.231], [0.577, 1.897, 8.155], [1.011, 10.192, 2.86], [8.326, 10.064, 7.538], [2.854, 9.66, 5.425], [5.445, 6.151, 4.257], [10.275, 5.073, 8.885], [3.283, 8.054, 2.721], [7.387, 3.556, 1.937], [10.364, 3.334, 1.257], [0.458, 1.629, 4.949], [5.642, 0.882, 5.812], [1.115, 5.22, 3.454], [7.406, 7.523, 8.174], [4.996, 9.713, 8.019], [0.103, 9.67, 5.827], [5.293, 4.402, 9.378], [2.235, 9.904, 8.04], [6.657, 0.129, 2.621], [9.786, 6.03, 1.219]], "Sn": [[5.184, 0.497, 9.58], [3.152, 5.652, 6.862], [2.104, 0.609, 4.162], [1.39, 8.494, 6.8], [7.987, 7.048, 1.181], [6.043, 4.648, 3.051], [9.279, 4.488, 10.564], [9.77, 6.058, 3.962], [3.813, 0.247, 6.804], [3.468, 2.091, 1.703], [1.053, 3.505, 4.646], [3.697, 5.184, 10.381]], "Zn": [[9.042, 2.844, 2.778], [5.603, 9.695, 1.439], [5.895, 8.212, 7.117], [7.822, 9.107, 9.158], [0.976, 6.539, 9.285], [2.485, 9.741, 1.499], [9.025, 6.318, 7.599], [1.913, 7.028, 3.579], [9.884, 9.762, 3.579], [6.503, 3.144, 10.151], [4.543, 7.214, 1.546], [4.016, 8.181, 4.559], [3.225, 8.502, 9.47], [8.913, 8.783, 6.193], [10.332, 0.88, 6.57], [7.153, 0.959, 7.087], [0.624, 7.437, 1.249], [9.279, 1.665, 8.825], [10.482, 9.276, 9.704], [8.354, 10.584, 1.023], [6.583, 10.337, 4.493], [4.535, 3.171, 8.027], [1.324, 4.442, 1.587], [6.027, 5.282, 5.977], [0.232, 1.264, 1.22], [1.013, 3.739, 8.086], [6.396, 1.903, 2.216], [6.816, 7.664, 3.982], [1.84, 0.949, 9.258], [8.251, 3.612, 5.98], [6.403, 5.889, 8.711], [4.893, 2.591, 5.032]]}}, "run_times": ["r²SCAN response to a field in our DFT code, 4 runs (100 to 102 atoms): 26 to 28 s each on one H100."]}